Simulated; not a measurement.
{"formula": "BaYCuCoO5", "space_group": "P4mm", "property": "effective masses", "method": {"name": "r²SCAN+U without spin–orbit coupling or phonons, as the bare bands' conductivity masses, averaged over each edge's carriers at 300 K", "program": "The DFT code and BoltzTraP2 26.3.1", "known_error": "We have no test on magnets, whose masses depend strongly on the functional and the U."}, "notes": ["A carrier's mass is the harmonic mean over directions.", "The distance to the next band is the least at one k-point, among the states within 0.1 eV of the edge.", "The moments are held in their order, which a real crystal may have lost at 300 K. Another order, even of nearly the same energy, can halve or double a heavy mass.", "Values are capped at 50 mₑ. A heavier mass is only rough, and the interpolation's noise can make it far too light.", "These masses can depend strongly on the U, and with the same U two codes differed by a quarter in one of our tests. Real carriers in such a crystal may hop as small polarons, which are left out.", "The remaining notes are on the crystal's structure and ground state.", "r²SCAN+U can choose the wrong magnetic order, or give one to a crystal that really has none."], "caution": "Some of these results are doubtful; see the notes after them.", "values": {"electron_mass_mₑ": 1.0, "electron_masses_by_direction_mₑ": {"in the ab plane": 0.68, "along c": "over 50"}, "electron_density_of_states_mass_mₑ": 2.3, "effective_density_of_conduction_states_at_300_K_per_cm3": 8.6e+19, "distance_to_the_next_conduction_band_of_its_spin_eV": 0.77, "hole_mass_mₑ": 0.56, "hole_masses_by_direction_mₑ": {"in the ab plane": 0.37, "along c": "over 50"}, "hole_density_of_states_mass_mₑ": 2.6, "effective_density_of_valence_states_at_300_K_per_cm3": 1.1e+20, "distance_to_the_next_valence_band_of_its_spin_eV": 0.81}, "structure": {"cell": {"a": 3.866, "c": 7.622}, "sites": [["Ba", "1a", 0, 0, 0], ["Y", "1a", 0, 0, 0.4782], ["Cu", "1b", 0.5, 0.5, 0.2634], ["Co", "1b", 0.5, 0.5, 0.7228], ["O", "1b", 0.5, 0.5, 0.9567], ["O", "2c", 0.5, 0, 0.2835], ["O", "2c", 0.5, 0, 0.6543]], "relaxed_in": "r²SCAN+U (U = 2.3 eV on Co)", "starting_structure": "a calculated one from the Alexandria database"}, "ground_state": {"method": "r²SCAN+U", "program": "dft", "energy_above_hull_meV_per_atom": 0, "magnetic_order": "antiferromagnetic"}, "notes_on_the_results": {"notes": ["Electrons: 0.68 mₑ in the ab plane and 200 along c, with a harmonic mean of 1.01. Their density-of-states mass, with all bands and valleys, is 2.27 mₑ. At the edge's own wavevector, the next band of its spin lies 0.88 eV higher. Among the states within 0.1 eV of the edge, that vertical distance falls to about 0.77 eV.", "Holes: 0.37 mₑ in the ab plane and 1200 along c, with a harmonic mean of 0.56. Their density-of-states mass, with all bands and valleys, is 2.60 mₑ. At the edge's own wavevector, the next band of its spin lies 0.92 eV lower. Among the states within 0.1 eV of the edge, that vertical distance falls to about 0.81 eV.", "The gap of these bands, 0.43 eV, is well under HSE06's, 2.48, but HSE06 can overstate the gaps of such compounds, so either may be the nearer.", "The real crystal may be a metal, without these band edges.", "The magnetic cell is twice as large as the crystal's primitive cell. That folds the bands, so the next band can be the same one, brought from another wavevector.", "The remaining notes are on the crystal's structure and ground state.", "The crystal has moments on Cu, which has no U, and in our tests on such compounds the gap in r²SCAN+U was typically a third of HSE06's."]}, "run_times": {"this_property": ["r²SCAN+U single point with band energies, 6 runs (18 atoms, 200 k-points, spin-polarised): from 44 s (bands at 256 k-points) to 78 s (bands at 320 k-points) on 16 vCPUs (AMD EPYC), summing to 6.2 min.", "BoltzTraP2, band interpolation and Boltzmann transport (18 atoms, 4 bands, 655 irreducible k-points): 21 s on 4 vCPUs (AMD EPYC).", "Together these used 1.7 vCPU-hours."]}}